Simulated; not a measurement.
{"formula": "YSiF7", "space_group": "P2_1", "property": "large polarons", "method": {"name": "r²SCAN, by Fröhlich's model and Feynman's solution of it, from the band masses, the Born charges and the vibrations at Γ", "program": "dft", "known_error": "In our tests on six simple semiconductors and halides, the electrons' coupling lay within 20% of the value that follows from measurements in five (listed by Devreese, arXiv:cond-mat/0004497) and was half of it in CuCl (whose measured phonon we took from memory), and holes, edges of d or f bands and compounds of Pb, Bi or Po weren't tested."}, "notes": ["Masses are in electron masses, at the polar phonons' energy from each band edge, and α is the Fröhlich coupling. The model leaves out short-range forces, which can trap a carrier whatever its α.", "Here k is in the reciprocal vectors of the cell that is given.", "The remaining notes are on the crystal's structure and ground state.", "The gap of a halide in r²SCAN is typically 25 to 35% too narrow, by our tests."], "values": {"electron_frohlich_coupling": 13.4, "electron_polaron_binding_meV": null, "electron_polaron_mass_m_e": null, "hole_frohlich_coupling": 18.9, "hole_polaron_binding_meV": null, "hole_polaron_mass_m_e": null, "mean_longitudinal_polar_phonon_meV": 62}, "structure": {"cell": {"a": 5.729, "b": 5.166, "c": 7.67, "beta": 101.69}, "sites": [["Y", "2a", 0.1661, 0, 0.1877], ["Si", "2a", 0.3053, 0.0175, 0.7191], ["F", "2a", 0.0842, 0.7999, 0.7123], ["F", "2a", 0.105, 0.263, 0.7017], ["F", "2a", 0.0969, 0.6333, 0.0365], ["F", "2a", 0.2646, 0.0054, 0.4958], ["F", "2a", 0.3514, 0.0349, 0.9439], ["F", "2a", 0.485, 0.281, 0.2628], ["F", "2a", 0.48, 0.7413, 0.2801]], "relaxed_in": "r²SCAN", "starting_structure": "a guess, made by putting other elements into another crystal's structure, and relaxing or resizing it with learned potentials"}, "ground_state": {"method": "r²SCAN", "program": "dft", "energy_above_hull_meV_per_atom": 10, "magnetic_order": "none"}, "notes_on_the_results": {"notes": ["ε∞ is 2.10 and ε₀ is 6.25, and 1/ε∞ − 1/ε₀, as a mean over directions, is 0.315. The longitudinal polar modes that screen most lie between 31 and 104 meV. One mean stands for them only roughly.", "Electrons, at the zone-boundary point k = (0, 0, 0.5): the conductivity mass is 7.7, and α uses ⟨√m⟩² = 7.7. Summed over the polar modes, α is 13.37, and with a mean phonon of 62 meV the length √(ħ/2mω) is 2.8 Å. The polaron is bound by 1350 meV, and its mass is 5600. With the band's anisotropy, the coupling adds to the polaron's mass, to first order, as α = 17.21 would in a round band. By direction and band, the masses run from about 3.3 to 51 or more, so one mass stands for them only roughly. The polaron's binding and mass count as no value, since so strongly coupled a carrier may well trap itself and hop, which a large polaron's model doesn't describe. Many carriers would lie further from the edge than the band was followed, so the conductivity mass and the polaron's mass are rough. At Γ the conduction bands are within 0.02 eV of this edge, which a parabola with that conductivity mass wouldn't be, so the electrons' values are rough.", "Holes, at Γ: the conductivity mass is 29, and α uses ⟨√m⟩² = 15, over 2 bands. Summed over the polar modes, α is 18.94, and with a mean phonon of 62 meV the length √(ħ/2mω) is 2.0 Å. The polaron is bound by 2520 meV, and its mass is 73000. With the band's anisotropy, the coupling adds to the polaron's mass, to first order, as α = 21.04 would in a round band. The bands' mixing, which is left out, would make the polaron heavier. By direction and band, the masses run from about 2.8 to 36 or more, so one mass stands for them only roughly. The polaron's binding and mass count as no value, since so strongly coupled a carrier may well trap itself and hop, which a large polaron's model doesn't describe. Many carriers would lie further from the edge than the band was followed, so the conductivity mass and the polaron's mass are rough.", "Each band within 0.12 eV of an edge is calculated out to 0.4 Å⁻¹ from it, and interpolated smoothly between the calculated directions. The conductivity mass is from the carriers' mean squared speed in those bands, by Boltzmann's weights. Their kT is set to two fifths of the phonons' energy, so that a parabolic band's current would be carried at that energy.", "For the coupling and the range of masses, a band is taken as a parabola in each direction, which understates α and the polaron's mass where it flattens further out. Where it doesn't reach the phonons' energy, the parabola is fitted where it comes nearest to that, and is rough. In the coupling, a split-off band counts by its Boltzmann factor at 300 K, or is left out if it's over 0.04 eV away and flat in some direction. A polaron's mass is the conductivity mass times the factor that Feynman's whole solution gives for the ellipsoid that best fits its band.", "The remaining notes are on the crystal's structure and ground state.", "The crystal lies 10 meV per atom above another structure of this formula, one built by analogy with a form of YPtF₇, in space group P2_1/c."]}, "run_times": {"this_property": ["r²SCAN DFPT Γ-point phonons, permittivity and Born charges with their ground state (18 atoms, 48 k-points, further k-points of its own for the field's response): 43 s on 16 vCPUs (AMD EPYC).", "r²SCAN single point with band energies, 2 runs (18 atoms, 48 k-points, bands at 105 k-points): 14 to 15 s each on 16 vCPUs (AMD EPYC).", "r²SCAN single point with band energies, 3 runs (18 atoms, 48 k-points): from 10 s (bands at 6 k-points) to 13 s (bands at 11 k-points) on 4 vCPUs (AMD EPYC), summing to 36 s.", "Together these used 22 vCPU-minutes."]}}